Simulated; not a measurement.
{"formula": "YZn2Ga3", "space_group": "P-1", "property": "Bader charges", "method": {"name": "r²SCAN, with Bader's analysis of the density", "program": "our DFT code", "known_error": "In our tests on over 100 crystals, our DFT code's and VASP's mean charges of an element differed by 0.01 e in the median, and by about 0.3 e at most, in perchlorates, where our DFT code's match a calculation with all the electrons."}, "notes": ["Sites are numbered by element in the order of the structure's list, and are given only where an element's atoms differ by 0.05 e or more.", "A Bader charge is not an oxidation state: in a salt it's usually smaller, and in an alloy it also counts how the atoms share the space.", "Our own script averages the atoms' charges, and gives any maximum of the density on a bond between two like atoms of a non-metal or metalloid to those atoms.", "Electrons between the atoms, as in an electride, count as an atom's unless the density has a maximum there."], "structure": {"cell": {"a": 6.121, "b": 6.079, "c": 6.135, "alpha": 83.07, "beta": 79.74, "gamma": 84.74}, "sites": [["Y", "2i", 0.2146, 0.3555, 0.2132], ["Zn", "2i", 0.0797, 0.1932, 0.7708], ["Zn", "2i", 0.4996, 0.1169, 0.8111], ["Ga", "2i", 0.1915, 0.8925, 0.4949], ["Ga", "2i", 0.2463, 0.7954, 0.9182], ["Ga", "2i", 0.334, 0.4995, 0.6544]], "relaxed_in": "r²SCAN", "starting_structure": "a calculated one from the Alexandria database"}, "values": {"mean_charges_e": {"Y": 1.68, "Zn": -0.19, "Ga": -0.43}, "charges_of_unlike_sites_e": {"Zn1": -0.25, "Zn2": -0.13, "Ga1": -0.34, "Ga2": -0.47, "Ga3": -0.49}, "mean_basin_volumes_Å3": {"Y": 17.2, "Zn": 17.0, "Ga": 20.0}}, "ground_state": {"method": "r²SCAN", "program": "our DFT code", "energy_above_hull_meV_per_atom": 90, "magnetic_order": "none"}, "run_times": {"this_property": ["Our DFT code, r²SCAN single point with Bader charges (12 atoms, 432 k-points): 27 s on 16 vCPUs (AMD EPYC)."]}}